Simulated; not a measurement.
{"formula": "C20H14Br2O2", "space_group": "P-1", "property": "effective masses", "method": {"name": "r²SCAN+rVV10 without spin–orbit coupling or phonons, as the bare bands' conductivity masses, averaged over each edge's carriers at 300 K", "program": "The DFT code and BoltzTraP2 26.3.1"}, "notes": ["A carrier's mass is the harmonic mean over directions.", "The distance to the next band is the least at one k-point, among the states within 0.1 eV of the edge.", "A density-of-states mass gives the effective density of states at 300 K, and can lie under the conductivity mass where a band isn't parabolic.", "Values are capped at 50 mₑ. A heavier mass is only rough, and the interpolation's noise can make it far too light.", "Coordinates of k are in the reciprocal axes of the conventional cell.", "The remaining notes are on the crystal's structure and ground state.", "In a crystal of molecules, the gap in r²SCAN+rVV10 was typically 35 to 45% narrower than by G₀W₀ in our tests."], "structure": {"cell": {"a": 6.925, "b": 10.999, "c": 10.963, "alpha": 75.78, "beta": 90.05, "gamma": 84.87}, "sites": [["C", "2i", -0.0009, 0.0402, 0.195], ["C", "2i", 0.0385, 0.1185, 0.0801], ["C", "2i", 0.0705, 0.4293, 0.6933], ["C", "2i", 0.0982, 0.4899, 0.7878], ["C", "2i", 0.1268, 0.8958, 0.3976], ["C", "2i", 0.1519, 0.9689, 0.271], ["C", "2i", 0.2183, 0.3075, 0.5463], ["C", "2i", 0.2292, 0.3636, 0.6518], ["C", "2i", 0.2269, 0.1295, 0.0379], ["C", "2i", 0.2795, 0.4875, 0.843], ["C", "2i", 0.2741, 0.8184, 0.4605], ["C", "2i", 0.2799, 0.7465, 0.5947], ["C", "2i", 0.341, 0.9766, 0.2262], ["C", "2i", 0.368, 0.2327, 0.5205], ["C", "2i", 0.379, 0.0578, 0.1123], ["C", "2i", 0.3817, 0.1732, 0.4124], ["C", "2i", 0.4116, 0.3586, 0.7097], ["C", "2i", 0.4372, 0.4211, 0.8033], ["C", "2i", 0.441, 0.788, 0.669], ["C", "2i", 0.4577, 0.799, 0.3918], ["H", "2i", -0.0111, 0.9083, 0.4422], ["H", "2i", 0.0719, 0.5677, 0.3493], ["H", "2i", 0.0881, 0.3293, 0.4868], ["H", "2i", 0.1482, 0.9672, 0.7726], ["H", "2i", 0.1397, 0.7577, 0.6383], ["H", "2i", 0.255, 0.1925, 0.9482], ["H", "2i", 0.2482, 0.1961, 0.3553], ["H", "2i", 0.2974, 0.5382, 0.9147], ["H", "2i", 0.3116, 0.646, 0.5989], ["H", "2i", 0.3833, 0.8675, 0.7049], ["H", "2i", 0.3972, 0.0706, 0.4496], ["H", "2i", 0.4188, 0.58, 0.1574], ["H", "2i", 0.4864, 0.7108, 0.7501], ["H", "2i", 0.4728, 0.9358, 0.9184], ["O", "2i", 0.4282, 0.7011, 0.3298], ["O", "2i", 0.4958, 0.9099, 0.2973], ["Br", "2i", 0.1139, 0.4137, 0.1614], ["Br", "2i", 0.1693, 0.7843, 0.0224]], "relaxed_in": "r²SCAN+rVV10", "starting_structure": "a measured one from the Crystallography Open Database"}, "values": {"electron_mass_mₑ": 8.5, "electron_masses_by_direction_mₑ": {"at 11° from [1−1−1]": 4.7, "at 20° from [11−1]": 9.4, "at 27° from [101]": 30}, "electron_density_of_states_mass_mₑ": 7.5, "effective_density_of_conduction_states_at_300_K_per_cm3": 5.2e+20, "conduction_bottom_at": "zone-boundary point k = (0.5, 0.5, 0)", "distance_to_the_next_conduction_band_eV": 0.01, "hole_mass_mₑ": 11, "hole_masses_by_direction_mₑ": {"at 10° from [111]": 6.7, "at 2° from [1−11]": 9.9, "at 28° from a": "over 50"}, "hole_density_of_states_mass_mₑ": 8.1, "effective_density_of_valence_states_at_300_K_per_cm3": 5.8e+20, "valence_top_at": "near k = (0.24, 0.59, 0.28)", "distance_to_the_next_valence_band_eV": 0.09}, "ground_state": {"method": "r²SCAN+rVV10", "program": "dft", "energy_above_hull_meV_per_atom": 231, "magnetic_order": "none"}, "notes_on_the_results": {"notes": ["Holes, whose edge lies at a point near k = (0.24, 0.59, 0.28): 6.70 mₑ at 10° from [111], 9.86 at 2° from [1−11] and 67 at 28° from a, with a harmonic mean of 11.3. Their density-of-states mass, with all bands and valleys, is 8.08 mₑ. At the edge's own wavevector, the next band lies 0.26 eV lower. Among the states within 0.1 eV of the edge, that vertical distance falls to about 0.09 eV.", "The remaining notes are on the crystal's structure and ground state.", "Its volume ends 5% smaller than in the measured structure from which it began. The calculation leaves out thermal and zero-point expansion."], "on_the_method": {"known_error": "We have no test on crystals of molecules or on bands as narrow as its electrons' and holes', whose masses depend strongly on the functional, and whose real carriers often hop as small polarons."}}, "run_times": {"this_property": ["r²SCAN+rVV10 single point with band energies, 6 runs (76 atoms, 18 k-points): from 19 s (bands at 1 k-point) to 2.8 min (bands at 284 k-points) on 16 vCPUs (Intel Xeon), summing to 8.9 min.", "BoltzTraP2, band interpolation and Boltzmann transport (76 atoms, 8 bands, 305 irreducible k-points): 3 s on 4 vCPUs (AMD EPYC).", "Together these used 2.4 vCPU-hours."]}}